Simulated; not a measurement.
{"formula": "Sn", "space_group": "Fd-3m", "property": "Seebeck coefficient against doping and temperature", "of": {"carriers": "holes"}, "method": {"name": "Boltzmann equation at a constant relaxation time, on r²SCAN's bands with spin–orbit coupling", "program": "The DFT code and BoltzTraP2 26.3.1", "known_error": "In our tests on six undoped semimetals at 300 K, it had the wrong sign in four, and missed the measured coefficients by 9 to 177 μV/K. Our only test on a doped crystal whose bands overlap by over 0.1 eV in r²SCAN was Cu₃SbSe₄, which is really a semiconductor, and there it missed measured coefficients by up to 340 μV/K."}, "notes": ["BoltzTraP2 interpolated the bands from 275 k-points that symmetry leaves distinct, and misses further points near the edges by about 1 meV.", "Each mass is that of one parabolic band with as many holes and the same conductivity or Seebeck coefficient. Those are of the holes alone, and count the undoped crystal's own among them.", "While one sign of carrier conducts, the coefficient depends on how the relaxation time changes with energy, and not on its length. The second set of values has scattering in proportion to the density of states, which in doped crystals missed measurements by more, nearly always falling short, and sometimes had the wrong sign. Among undoped semimetals it had the measured sign in CoSi, NbP, NbAs and TaAs, but on r²SCAN's bands not in Fe₂VAl.", "Doping only moves the Fermi level in the static crystal's bands, which is crude at 10²¹ per cm³. Phonon drag and polarons are left out, and whether the crystal can be so doped or so heated isn't calculated."], "caution": "Some of these results are doubtful; see the notes after them.", "structure": {"origin_choice": 2, "cell": {"a": 6.566}, "sites": [["Sn", "8a", 0.125, 0.125, 0.125]], "relaxed_in": "r²SCAN", "starting_structure": "a measured one from the Crystallography Open Database"}, "values": {"net_doping_per_cm3": [1e+18, 1e+19, 1e+20, 1e+21], "seebeck_coefficient_microvolt_per_K": {"300 K": [-67, -60, 45, null], "600 K": [-86, -78, 39, 48], "900 K": [-92, -85, 7, 70]}, "seebeck_coefficient_with_scattering_by_density_of_states_microvolt_per_K": {"300 K": [-38, -29, 18, null], "600 K": [-48, -42, 12, 13], "900 K": [-53, -50, -11, 17]}, "conductivity_over_relaxation_time_1e18_per_ohm_m_s": {"300 K": [9.8, 9.0, 10, null], "600 K": [14, 13, 12, 73], "900 K": [19, 18, 16, 72]}, "undoped_seebeck_coefficient_microvolt_per_K": {"300 K": -67, "600 K": -87, "900 K": -93}, "undoped_seebeck_coefficient_with_scattering_by_density_of_states_microvolt_per_K": {"300 K": -39, "600 K": -49, "900 K": -53}, "undoped_conductivity_over_relaxation_time_1e18_per_ohm_m_s": {"300 K": 9.9, "600 K": 14, "900 K": 19}, "undoped_carriers_of_each_sign_per_cm3": {"300 K": 2.6e+19, "600 K": 3.9e+19, "900 K": 5.9e+19}, "fermi_level_below_the_valence_band_top_eV": {"300 K": [0.1, 0.11, 0.22, null], "600 K": [0.11, 0.12, 0.22, 0.65], "900 K": [0.11, 0.12, 0.21, 0.63]}, "conductivity_mass_in_electron_masses": {"300 K": [0.24, 0.25, 0.28, null], "600 K": [0.27, 0.27, 0.29, 0.39], "900 K": [0.29, 0.29, 0.31, 0.39]}, "seebeck_mass_in_electron_masses": {"300 K": [0.31, 0.32, 0.38, null], "600 K": [0.35, 0.36, 0.41, 0.81], "900 K": [0.41, 0.41, 0.45, 0.8]}, "highest_power_factor_over_relaxation_time_1e10_W_per_m_K2_s": {"300 K": 4.5, "600 K": 17, "900 K": 35}, "doping_at_that_power_factor_per_cm3": {"300 K": 8e+20, "600 K": 1e+21, "900 K": 1e+21}, "seebeck_coefficient_at_that_power_factor_microvolt_per_K": {"300 K": 27, "600 K": 48, "900 K": 70}, "overlap_of_these_bands_eV": 0.15}, "ground_state": {"method": "r²SCAN", "program": "dft", "energy_above_hull_meV_per_atom": 0, "magnetic_order": "none"}, "notes_on_the_results": {"notes": ["The undoped crystal's own electrons and holes change the coefficient by 10 μV/K or more up to 10¹⁹ per cm³ at 300 K, up to 10²⁰ at 600 K and up to 10²⁰ at 900 K, and the second set's often at heavier doping and lower temperature too. Those values, of which some even have their sign reversed, hang on the overlap, and on giving electrons and holes the same relaxation time. r²SCAN can close a real gap. HSE06 gives these bands no gap.", "The bands have an overlap of 0.15 eV, against a gap or overlap of under 0.05 eV without spin–orbit coupling. A narrow gap or an overlap can change much with the method, and these results with it.", "Within 0.3 eV of their top, the valence bands have maxima at Γ (one valley).", "If the real crystal has a gap, even HSE06 may leave it too narrow or closed, since the structure was relaxed without one, which can move the bonds that set it.", "The undoped values hang on the overlap, and the coefficient above all on the assumption that electrons and holes have the same relaxation time.", "A null Seebeck coefficient at one doping is where the Fermi level would lie over 0.5 eV beyond the overlap, which wasn't calculated.", "The highest power factor is sought among the dopings of 10¹⁷ to 10²¹ per cm³ that give the coefficient the carriers' own sign, and leave the Fermi level within 0.5 eV of the overlap. At 600 and 900 K it is still rising at one of those limits. At 300, 600 and 900 K its coefficient is under 100 μV/K in size, so the carriers' own conduction of heat would leave a poor thermoelectric.", "The remaining notes are on the crystal's structure and ground state.", "The ground state's bands, in r²SCAN, touch or overlap only slightly, and that functional can close a real gap."]}, "run_times": {"this_property": ["r²SCAN+SOC single point with band energies, 4 runs (2 atoms, 9×9×9 k-mesh): from 14 s (bands at 57 k-points) to 22 s (bands at 147 k-points) on 4 vCPUs, summing to 76 s.", "BoltzTraP2, band interpolation and Boltzmann transport (2 atoms, 5 bands, 275 irreducible k-points): 19 s on 4 vCPUs (AMD EPYC).", "BoltzTraP2, band interpolation and search for valleys (2 atoms, 5 bands, 275 irreducible k-points): 18 s on 4 vCPUs (AMD EPYC).", "Together these used 7.5 vCPU-minutes."]}}